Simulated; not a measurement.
{"material": "amorphous SiO₂/largely crystalline HfO₂ with an oxide layer of 75% Gd and 25% Ra", "family": "dipole layers between amorphous silica and largely crystalline hafnia", "design": {"dopant": "Gd", "codopant": "Ra", "share": 25}, "added_cations_1e14_per_cm2": {"Gd": 5.44, "Ra": 1.81}, "method": "Learned potentials made this structure. NEP89 quenched the two films, and PET-MAD relaxed them, and then, with every mass set to 25 u, melted the middle of the stack at 5000 K, held it at 3200 K for 4.5 ps, cooled it to 1400 K in 9 ps and then to 100 K, and relaxed it. r²SCAN in VASP at 420 eV (PAW, Γ point, dipole correction) then relaxed it for up to 12 steps, towards 0.12 eV/Å. Atoms tagged 0 stayed where the potentials put them, and those tagged 2 moved as one body. A threshold shift is the vacuum step of a blank, which is the same stack with a layer of HfO₂, less this stack's. The learned potential is poor for open 4f shells, so it melted Y in place of Gd, and only the DFT relaxation tells the two apart. There Gd is trivalent, with its 4f electrons held in the core, so their levels are left out of the gap. Our DFT code has no PAW file of Eu, Gd or Yb with 4f in the core, so VASP calculated these cells. The undoped ones are our DFT code's.", "check_against_measurements": "This method missed its check: for six elements, differences between mean shifts were 0.32 V off, where 0.25 was allowed and predicting no change gives 0.44. That supports a large change's direction, and not its size. The other quantities are unchecked. Measured with Gd alone, in other stacks: about −0.35 V from a cap of unknown dose, though +0.11 V without the gate's silicon overlayer (Caraveo-Frescas et al., Applied Physics Letters, 2012). No measured shift was compared for Ra.", "limits": "There is no silicon channel, gate metal or fixed charge, and the layer was put at the interface by hand. The potentials have no explicit long-range electrostatics. PET-MAD's energies favour large dipoles more than r²SCAN's do, so it probably exaggerates differences between layers. The slab's free faces can set its gap. The melt's height is fixed by an assumed volume for each oxide, which the added thickness mostly repeats.", "note": "This is one small glass. Its step scatters from glass to glass by 0.6 to 1.2 V, depending on the layer, so only the mean of many is a prediction. A state's shares are of its weight inside VASP's PAW spheres, and another division would give other shares.", "zero_of_the_shifts": "The blank only adds HfO₂ to HfO₂, which should shift nothing, yet its vacuum step lies 0.26 ± 0.05 V from that of the stack with no layer, for an unknown cause. So the zero of these shifts is unsure by about that much, and those from the blank were mostly more negative than the measured ones.", "threshold_shift_of_all_cells_V": {"mean": -0.665, "standard_error": 0.073, "cells": 128, "mean_from_the_stack_with_no_layer": -0.4}, "r2SCAN": {"vacuum_step_hafnia_less_silica_eV": 0.178, "slab_gap_eV": 3.786, "highest_filled_state_shares": {"O": 0.95, "Si": 0.0, "Hf": 0.05, "Ra": 0.0, "Gd": 0.0}, "lowest_empty_state_shares": {"O": 0.27, "Si": 0.13, "Hf": 0.02, "Ra": 0.01, "Gd": 0.56}, "threshold_shift_V": -1.596, "largest_force_left_eV_per_angstrom": 0.441, "dopants": {"Gd": {"effective_coordination_number": 5.35, "oxygen_bond_angstrom": 2.301, "share_of_its_oxygens_on_Si": 0.67, "share_of_its_oxygens_on_Hf": 0.41}, "Ra": {"effective_coordination_number": 6.94, "oxygen_bond_angstrom": 2.815, "share_of_its_oxygens_on_Si": 0.57, "share_of_its_oxygens_on_Hf": 0.43}}, "Si_O_Si_bridges": 40, "oxygens_on_one_Si": 16, "O_O_bonds": 0}, "structure_from_the_learned_potentials": {"cell_angstrom": [10.5, 10.5, 30.0], "elements": "O O O O O O Si O O O O O Si Si O O Si O O Si O O Si Si O O O Si O Si Si O O O O O Si O O O Si O O Si Si Si O Si Si Si Si Si O O Si Si O O O O O Si O O Si O O O O O O O Hf O Hf Hf O Hf Hf Hf O Hf O O O O O O O Hf Hf O Hf Hf O O O O Hf O O O Hf O O O O Hf O O O O O Hf O O O Hf Hf Hf O Hf O O O Hf Hf O O O O O O O O O O Hf Hf O O O Hf O Ra O O Ra Gd Gd Gd O Gd Gd O O O O O O O O Gd", "tags": "1101110100001111010000111111010101100110101000101111100111111001100000012111212122221221212121112122112121121112211121111222212211221222212111221111111111111111111", "positions_angstrom": [[7.398, 5.302, 11.511], [5.166, 1.856, 10.306], [5.738, 10.232, 6.536], [4.218, 4.494, 13.761], [2.982, 6.563, 12.402], [7.589, 8.896, 12.844], [6.43, 6.566, 7.764], [0.126, 6.785, 12.124], [1.25, 0.537, 7.649], [0.655, 1.933, 5.529], [3.642, 8.702, 6.974], [6.142, 5.999, 9.286], [4.108, 3.089, 14.592], [6.032, 5.825, 10.858], [10.055, 1.354, 9.354], [9.5, 9.118, 11.075], [0.728, 7.141, 8.165], [2.333, 1.883, 9.645], [9.621, 7.134, 5.618], [8.644, 1.46, 8.503], [10.139, 5.967, 7.923], [3.02, 0.403, 5.856], [3.494, 4.932, 12.363], [9.535, 0.658, 14.622], [5.818, 7.338, 11.538], [7.055, 2.803, 11.977], [7.338, 0.347, 11.125], [1.522, 7.168, 12.924], [0.461, 9.756, 5.423], [7.945, 4.089, 12.476], [0.999, 1.764, 8.686], [4.686, 5.0, 11.246], [2.16, 6.698, 7.513], [0.868, 7.574, 9.74], [5.1, 1.918, 14.048], [4.944, 6.432, 7.05], [1.363, 0.512, 6.033], [7.636, 2.355, 9.429], [7.045, 9.739, 18.907], [7.773, 0.113, 8.277], [3.773, 1.084, 9.855], [8.379, 9.39, 6.107], [6.535, 5.348, 16.283], [7.14, 9.61, 7.164], [4.124, 10.233, 6.914], [3.674, 7.267, 7.685], [2.16, 4.115, 12.194], [10.28, 2.947, 6.514], [0.231, 8.089, 11.128], [8.423, 9.998, 11.992], [1.428, 9.972, 16.013], [6.769, 1.848, 10.708], [9.502, 3.903, 12.517], [0.056, 8.493, 7.57], [9.87, 8.713, 6.117], [6.222, 8.057, 12.984], [8.232, 0.392, 15.509], [1.594, 8.635, 12.032], [2.906, 9.874, 15.268], [1.396, 7.095, 14.462], [7.446, 4.488, 14.009], [9.252, 5.818, 6.566], [8.962, 2.128, 7.052], [4.925, 9.014, 13.147], [7.34, 5.804, 14.992], [9.746, 4.379, 5.922], [3.961, 7.389, 9.28], [6.796, 8.162, 7.827], [7.65, 5.815, 6.972], [4.055, 0.388, 8.407], [0.745, 3.134, 7.829], [3.554, 0.055, 11.111], [5.151, 6.715, 23.046], [7.223, 4.36, 18.678], [5.163, 0.436, 19.096], [1.623, 5.685, 19.332], [5.15, 2.831, 24.52], [6.857, 8.276, 20.441], [3.401, 4.127, 24.15], [1.514, 0.436, 19.231], [1.651, 2.831, 24.522], [6.902, 9.378, 24.147], [10.401, 0.348, 22.761], [6.901, 2.877, 22.565], [0.182, 10.017, 14.998], [5.153, 8.083, 24.518], [5.151, 0.023, 24.572], [5.128, 1.766, 20.843], [3.399, 2.876, 22.565], [3.655, 8.805, 17.093], [3.401, 9.377, 24.147], [8.655, 9.459, 20.823], [6.899, 4.127, 24.15], [10.403, 3.12, 20.477], [5.14, 7.046, 20.861], [8.642, 4.242, 20.77], [3.401, 0.349, 22.758], [5.148, 9.514, 20.527], [8.649, 6.713, 23.048], [10.404, 8.127, 22.561], [10.129, 2.118, 14.854], [1.615, 1.703, 20.858], [10.401, 9.375, 24.149], [3.336, 1.773, 18.846], [3.402, 5.6, 22.76], [5.062, 10.288, 17.144], [8.628, 1.742, 20.945], [1.65, 6.713, 23.045], [10.408, 6.958, 18.733], [1.545, 0.714, 17.065], [1.694, 4.248, 20.756], [8.651, 8.082, 24.518], [8.65, 0.024, 24.577], [6.831, 3.168, 20.377], [10.307, 1.76, 18.976], [8.793, 6.417, 15.446], [10.402, 2.875, 22.568], [8.655, 0.43, 19.443], [10.378, 8.341, 20.408], [3.442, 3.138, 20.37], [1.512, 8.546, 16.818], [5.152, 1.464, 23.047], [3.402, 8.126, 22.563], [1.651, 5.273, 24.573], [5.15, 5.273, 24.574], [8.684, 5.63, 19.309], [1.651, 1.463, 23.049], [8.652, 2.832, 24.522], [1.102, 4.58, 15.906], [5.108, 4.247, 20.167], [8.647, 5.273, 24.576], [6.9, 5.599, 22.76], [1.619, 6.955, 20.915], [6.904, 8.128, 22.562], [1.65, 8.081, 24.516], [6.903, 0.351, 22.759], [1.652, 0.022, 24.575], [3.424, 8.282, 20.455], [10.4, 4.127, 24.151], [10.263, 9.761, 18.884], [7.126, 7.004, 18.843], [8.708, 6.938, 20.89], [8.653, 1.464, 23.05], [10.399, 5.599, 22.762], [7.068, 2.649, 16.263], [1.597, 9.451, 20.647], [6.907, 1.713, 18.896], [7.276, 8.707, 16.499], [0.702, 3.672, 13.824], [3.762, 8.344, 11.084], [0.335, 6.578, 16.225], [9.257, 0.409, 13.009], [2.294, 2.955, 16.922], [5.315, 5.69, 18.226], [2.98, 4.404, 18.518], [3.295, 9.725, 18.887], [10.431, 4.509, 18.892], [2.612, 2.371, 14.475], [4.953, 7.452, 16.852], [3.148, 7.11, 18.778], [4.327, 3.335, 16.176], [6.507, 6.981, 14.146], [3.748, 0.384, 13.519]]}, "structure_after_r2SCAN": {"cell_angstrom": [10.5, 10.5, 30.0], "elements": "O O O O O O Si O O O O O Si Si O O Si O O Si O O Si Si O O O Si O Si Si O O O O O Si O O O Si O O Si Si Si O Si Si Si Si Si O O Si Si O O O O O Si O O Si O O O O O O O Hf O Hf Hf O Hf Hf Hf O Hf O O O O O O O Hf Hf O Hf Hf O O O O Hf O O O Hf O O O O Hf O O O O O Hf O O O Hf Hf Hf O Hf O O O Hf Hf O O O O O O O O O O Hf Hf O O O Hf O Ra O O Ra Gd Gd Gd O Gd Gd O O O O O O O O Gd", "tags": "1101110100001111010000111111010101100110101000101111100111111001100000012111212122221221212121112122112121121112211121111222212211221222212111221111111111111111111", "positions_angstrom": [[7.194, 5.129, 11.458], [5.081, 1.798, 10.307], [5.738, 10.232, 6.536], [4.015, 4.376, 13.731], [2.708, 6.317, 12.281], [7.44, 8.656, 12.632], [6.43, 6.566, 7.764], [-0.159, 6.543, 11.758], [1.25, 0.537, 7.649], [0.655, 1.933, 5.529], [3.642, 8.702, 6.974], [6.142, 5.999, 9.286], [3.901, 3.071, 14.729], [5.846, 5.697, 10.819], [10.049, 1.36, 9.346], [9.345, 9.025, 10.9], [0.728, 7.141, 8.165], [2.312, 1.874, 9.634], [9.621, 7.134, 5.618], [8.644, 1.46, 8.503], [10.139, 5.967, 7.923], [3.02, 0.403, 5.856], [3.315, 4.714, 12.29], [9.218, 0.457, 14.472], [5.552, 7.17, 11.521], [6.961, 2.6, 11.966], [7.144, 0.172, 10.956], [1.166, 6.744, 12.752], [0.461, 9.756, 5.423], [7.791, 3.937, 12.411], [0.999, 1.764, 8.686], [4.506, 4.83, 11.157], [2.16, 6.698, 7.513], [0.944, 7.66, 9.707], [4.945, 1.882, 14.321], [4.944, 6.432, 7.05], [1.363, 0.512, 6.033], [7.588, 2.308, 9.422], [6.495, 9.377, 18.857], [7.773, 0.113, 8.277], [3.707, 1.022, 9.869], [8.379, 9.39, 6.107], [6.226, 5.111, 16.135], [7.14, 9.61, 7.164], [4.124, 10.233, 6.914], [3.674, 7.267, 7.685], [2.023, 3.827, 12.129], [10.28, 2.947, 6.514], [0.064, 8.003, 11.039], [8.222, 9.83, 11.836], [1.053, 9.7, 15.797], [6.681, 1.725, 10.653], [9.353, 3.808, 12.422], [0.056, 8.493, 7.57], [9.87, 8.713, 6.117], [6.043, 7.909, 12.91], [7.928, 0.097, 15.339], [1.294, 8.383, 12.169], [2.555, 9.633, 15.107], [0.848, 6.214, 14.187], [7.258, 4.292, 13.924], [9.252, 5.818, 6.566], [8.962, 2.128, 7.052], [4.797, 8.922, 13.12], [7.051, 5.591, 14.881], [9.746, 4.379, 5.922], [3.961, 7.389, 9.28], [6.796, 8.162, 7.827], [7.65, 5.815, 6.972], [4.055, 0.388, 8.407], [0.745, 3.134, 7.829], [3.409, -0.019, 11.097], [4.597, 6.338, 22.9], [6.717, 3.973, 18.546], [4.65, 0.068, 18.996], [1.08, 5.3, 19.252], [4.596, 2.454, 24.373], [6.295, 7.882, 20.311], [2.847, 3.75, 24.003], [0.992, 0.055, 19.126], [1.097, 2.455, 24.376], [6.348, 9.001, 24.001], [9.847, -0.029, 22.615], [6.347, 2.5, 22.419], [-0.118, 9.8, 14.718], [4.6, 7.706, 24.371], [4.597, -0.353, 24.425], [4.594, 1.379, 20.719], [2.845, 2.5, 22.418], [3.167, 8.449, 16.998], [2.847, 9.001, 24.001], [8.126, 9.079, 20.712], [6.345, 3.75, 24.003], [9.858, 2.749, 20.355], [4.576, 6.687, 20.749], [8.086, 3.87, 20.649], [2.847, -0.028, 22.611], [4.59, 9.123, 20.399], [8.095, 6.337, 22.901], [9.85, 7.751, 22.415], [9.817, 1.922, 14.746], [1.073, 1.329, 20.724], [9.847, 8.998, 24.002], [2.822, 1.405, 18.752], [2.848, 5.223, 22.614], [4.551, 9.92, 17.051], [8.096, 1.373, 20.814], [1.097, 6.336, 22.899], [9.878, 6.604, 18.639], [1.081, 0.344, 16.946], [1.137, 3.867, 20.666], [8.098, 7.706, 24.372], [8.097, -0.353, 24.43], [6.302, 2.789, 20.242], [9.786, 1.388, 18.858], [8.461, 6.232, 15.367], [9.848, 2.498, 22.421], [8.124, 0.045, 19.349], [9.838, 7.976, 20.294], [2.918, 2.776, 20.274], [1.1, 8.218, 16.507], [4.598, 1.087, 22.9], [2.848, 7.75, 22.416], [1.097, 4.896, 24.426], [4.597, 4.896, 24.428], [8.127, 5.273, 19.212], [1.097, 1.087, 22.903], [8.098, 2.456, 24.376], [0.682, 4.272, 16.033], [4.602, 3.85, 20.07], [8.093, 4.896, 24.429], [6.346, 5.223, 22.613], [1.073, 6.584, 20.792], [6.351, 7.751, 22.415], [1.097, 7.705, 24.37], [6.35, -0.025, 22.613], [1.098, -0.354, 24.428], [2.877, 7.9, 20.319], [9.846, 3.75, 24.005], [9.737, 9.392, 18.777], [6.587, 6.626, 18.735], [8.163, 6.571, 20.768], [8.099, 1.088, 22.904], [9.845, 5.223, 22.615], [7.009, 2.426, 16.229], [1.056, 9.078, 20.517], [6.388, 1.334, 18.775], [6.774, 8.41, 16.434], [0.487, 3.575, 13.831], [3.492, 8.235, 11.124], [-0.08, 6.295, 16.24], [8.985, 0.296, 12.84], [1.87, 2.605, 16.896], [4.774, 5.186, 17.921], [2.477, 4.036, 18.52], [2.764, 9.359, 18.781], [9.878, 4.152, 18.818], [2.438, 2.271, 14.557], [4.396, 7.065, 16.683], [2.531, 6.77, 18.624], [3.965, 3.458, 16.303], [6.265, 6.803, 14.047], [3.643, 0.32, 13.591]]}, "run_times": ["melt and quench of 2 cells with the learned potential PET-MAD, 64 runs (163 atoms): 2,218 to 5,334 s each on 4 vCPUs (AMD EPYC, Intel Xeon).", "r²SCAN relaxation in VASP, 128 runs (163 atoms): 1,166 to 4,806 s each on 16 vCPUs (AMD EPYC, Intel Xeon).", "HSE06 single point in VASP, 4 runs (163 atoms): 1,309 to 2,585 s each on 16 vCPUs (AMD EPYC, Intel Xeon)."]}